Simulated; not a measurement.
{"formula": "TiAl3", "space_group": "Pm-3m", "property": "core-level shift in X-ray photoemission", "of": {"line": "Ti 2p", "reference": "titanium, in space group 194"}, "method": {"name": "r²SCAN without spin–orbit coupling, with a core electron lifted to the Fermi level on one atom in a supercell of 32 atoms, and the valence electrons relaxed (ΔSCF). Our own script subtracts the reference crystal's result", "program": "VASP 6.6.1", "known_error": "In our tests on 43 lines of metals it missed the measured shifts by 0.3 eV on average, and Pd's and Pt's in intermetallics were about 0.6 too high."}, "notes": ["A positive shift is a higher binding energy than the reference's. The initial-state part is from the level's depth in the ground state, and the screening part is positive where the hole is screened less well than in the reference. Satellites, vibrations and surfaces are left out.", "The level's depth is from the crystal's own cell, and the screening part from two runs of the supercell with the same settings, with the hole and without. There the hole's atom is a species of its own, and the others may have softer PAW files.", "The reference was calculated at its measured structure."], "caution": "The crystal's structure or ground state is in some doubt; see the notes after the results.", "structure": {"cell": {"a": 3.956}, "sites": [["Ti", "1a", 0, 0, 0], ["Al", "3c", 0, 0.5, 0.5]], "relaxed_in": "r²SCAN", "starting_structure": "a calculated one from the Materials Cloud three-dimensional crystals database, as copied in the data set Massive Atomic Diversity"}, "values": {"binding_energy_from_the_fermi_level_eV": 453.92, "binding_energy_shift_eV": 0.12, "initial_state_part_eV": 0.17, "screening_part_eV": -0.05, "counted_from": "the Fermi level", "reference_counted_from": "the Fermi level"}, "ground_state": {"method": "r²SCAN", "program": "our DFT code", "energy_above_hull_meV_per_atom": 33, "magnetic_order": "none"}, "notes_on_the_results": {"notes": ["The remaining notes are on the crystal's structure and ground state.", "The crystal lies 33 meV per atom above another structure of this formula, in space group I4/mmm."]}, "run_times": {"this_property": ["VASP, r²SCAN ground state with its core levels, 2 runs: 37 s (2 atoms, 6,776 k-points) and 75 s (4 atoms, 3,456 k-points) on 16 vCPUs (AMD EPYC).", "VASP, r²SCAN ΔSCF core-level binding energy from a ground state and a core-hole run, 2 runs: 2.1 min (32 atoms, 54 k-points) and 8.3 min (36 atoms, 4×4×4 k-mesh) on 16 vCPUs.", "Together these used 3.3 vCPU-hours.", "Its runs, timed or not, include those on its reference."]}}